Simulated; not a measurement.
{"formula": "PtTe2", "space_group": "P-3m1", "property": "core-level shift in X-ray photoemission", "of": {"line": "Pt 4f", "reference": "platinum, in space group 225"}, "method": {"name": "r²SCAN without spin–orbit coupling, with a core electron lifted to the Fermi level on one atom in a supercell of 54 atoms, and the valence electrons relaxed (ΔSCF). Our own script subtracts the reference crystal's result", "program": "VASP 6.6.1", "known_error": "In our tests on 43 lines of metals it missed the measured shifts by 0.3 eV on average, and Pd's and Pt's in intermetallics were about 0.6 too high."}, "notes": ["A positive shift is a higher binding energy than the reference's. The initial-state part is from the level's depth in the ground state, and the screening part is positive where the hole is screened less well than in the reference. Satellites, vibrations and surfaces are left out.", "The level's depth is from the crystal's own cell, and the screening part from two runs of the supercell with the same settings, with the hole and without. There the hole's atom is a species of its own, and the others may have softer PAW files.", "The reference was calculated at its measured structure."], "values": {"binding_energy_from_the_fermi_level_eV": 72.43, "binding_energy_shift_eV": 1.36, "initial_state_part_eV": 0.89, "screening_part_eV": 0.48, "counted_from": "the Fermi level", "reference_counted_from": "the Fermi level"}, "structure": {"cell": {"a": 4.041, "c": 5.301}, "sites": [["Pt", "1a", 0, 0, 0], ["Te", "2d", "1/3", "2/3", 0.2569]], "relaxed_in": "r²SCAN+rVV10", "starting_structure": "a measured one from the Crystallography Open Database"}, "measured": ["The measured binding energy of the core level of its Pt atoms is 72.5 eV, for the 4f7/2 line, counted from the Fermi level, by x-ray photoemission, on a single crystal (Ghosh et al., arXiv:1808.08947, 2018)."], "ground_state": {"method": "r²SCAN+rVV10", "program": "our DFT code", "energy_above_hull_meV_per_atom": 0, "magnetic_order": "none"}, "run_times": {"this_property": ["VASP, r²SCAN ground state with its core levels, 2 runs: 17 s (1 atom, 24×24×24 k-mesh) and 36 s (3 atoms, 3,757 k-points) on 16 vCPUs (AMD EPYC).", "VASP, r²SCAN ΔSCF core-level binding energy from a ground state and a core-hole run, 2 runs: 4.8 min (27 atoms, 4×4×4 k-mesh) and 17 min (54 atoms, 25 k-points) on 16 vCPUs (AMD EPYC).", "Together these used 6.1 vCPU-hours.", "Its runs, timed or not, include those on its reference."]}}